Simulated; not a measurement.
{"material": "amorphous Zr₅₁Ti₄₉", "family": "amorphous metals", "design": {"base": "Zr", "second": "Ti", "second_percent": 49, "third": null, "third_percent": 0, "fourth": null, "fourth_percent": 0}, "nominal_atomic_percent": {"Ti": 49.0, "Zr": 51.0}, "method": "One cell of this glass, which learned potentials quenched from the melt and DFT then relaxed. One cell's values scatter about the glass's. So fast a quench leaves more disorder than a real glass has, and the composition may really crystallise or unmix. VASP then calculated the cells in r²SCAN at one k-point, without spin. A cell counts as relaxed if no force is over 0.15 eV/Å. For the moduli, our DFT code relaxed the atoms of this cell further, to a tolerance of 0.01 eV/Å, in r²SCAN at one k-point, at VASP's volume and with spin treated as in VASP. No atom moved by more than 0.06 Å. Our DFT code then relaxed the atoms again under each of six strains, at ±1%. A cell gives no moduli if an atom then moves by over 0.15 Å. One k-point is coarse for a metal, so a finer mesh could move the moduli either way. The moduli are Voigt's averages, an upper bound. Neighbours are counted within the mean of their solid-angle shells, and their means are over the atoms. The mean bond length averages each kind of bond's median. The formation energy is from the elements' crystals and molecules, whose runs had their own cutoff and k-meshes, with no correction.", "check_against_measurements": {"summary": "Against measurements on amorphous metals, this method's mean error, and its root-mean-square error in a change, were: density 3% high and 9% (31 cases); Young's modulus 9% low and 17% (58 cases, and 2 with no value). Over amorphous materials of all sorts, they were 1% high and 2% for 50 bond lengths, and 1% high and 13% for 53 coordination numbers. No formation energy or thermal conductivity was compared. Magnetisations were compared almost only for alloys rich in Fe, Co and Ni. The spins start parallel, so a dilute alloy can keep a moment here and really be no ferromagnet, as Co₄₅Y₅₅ did, with 0.12 T. Moduli for which DFT relaxed the atoms under strain, as here, weren't compared with measurements. In those that were, a learned potential proposed how the atoms shift, which relaxes them less fully, and so gives stiffer values. So this record's method is probably further below measured moduli, on average, than that comparison shows.", "properties": {"density": {"bar": "missed, with an error in a change of 9%, against a bar of 5.5% and 80% for predicting no change", "least_change_taken_as_resolved": "10%"}, "Young's modulus": {"bar": "unchecked", "least_change_taken_as_resolved": "22%"}}}, "atoms_in_the_cell": {"Ti": 49, "Zr": 51}, "density_g_per_cm3": 5.7, "youngs_modulus_gpa": 65.448, "mean_coordination": 12.04, "mean_bond_length_angstrom": 3.04, "formation_energy_ev_per_atom": 0.137, "bulk_modulus_gpa": 95.88, "shear_modulus_gpa": 23.607, "failures": [], "structure_from_the_learned_potential": {"cubic_cell_side_angstrom": 12.677, "positions_angstrom": {"Ti": [[5.084, 5.441, 7.225], [2.945, 10.23, 7.431], [3.956, 12.655, 6.394], [1.074, 0.06, 5.645], [10.165, 3.165, 0.524], [11.528, 8.407, 12.517], [5.215, 3.641, 2.971], [3.168, 0.887, 3.892], [10.385, 1.449, 5.82], [10.454, 0.043, 1.788], [8.354, 7.148, 3.494], [10.98, 8.881, 7.719], [10.338, 3.914, 7.438], [11.319, 9.836, 10.052], [2.663, 10.679, 4.715], [2.419, 3.634, 3.912], [0.467, 9.284, 5.862], [1.168, 11.651, 2.715], [9.133, 4.867, 9.764], [4.243, 5.881, 4.501], [2.939, 7.905, 6.011], [12.669, 3.988, 2.167], [9.352, 0.842, 11.919], [0.926, 8.487, 8.509], [3.225, 3.259, 8.726], [1.118, 10.754, 10.791], [11.073, 2.881, 10.52], [6.801, 4.969, 4.755], [9.665, 5.105, 5.033], [6.918, 5.857, 12.194], [7.531, 4.047, 7.496], [3.387, 5.513, 1.639], [12.187, 11.101, 0.486], [1.886, 12.556, 0.18], [2.17, 2.188, 6.445], [4.376, 6.755, 11.685], [12.473, 4.459, 12.032], [4.173, 1.939, 11.188], [4.934, 8.378, 7.935], [7.856, 9.32, 8.057], [2.235, 4.977, 6.443], [8.809, 12.624, 3.932], [5.15, 3.877, 0.272], [8.077, 1.533, 1.624], [5.071, 10.038, 5.785], [12.357, 1.711, 0.282], [6.688, 0.454, 11.37], [5.838, 6.397, 2.213], [5.005, 8.756, 0.656]], "Zr": [[8.914, 1.801, 8.9], [11.453, 11.39, 4.466], [3.205, 8.211, 3.006], [0.071, 8.954, 2.909], [5.505, 11.224, 8.598], [6.517, 9.598, 10.964], [9.722, 9.772, 2.496], [6.631, 6.86, 9.447], [7.723, 2.451, 4.918], [0.281, 1.484, 3.215], [10.896, 6.263, 2.696], [10.202, 2.667, 3.29], [2.004, 9.627, 0.542], [6.539, 7.507, 5.748], [7.167, 11.375, 1.255], [3.562, 9.275, 10.317], [8.509, 11.567, 9.634], [1.454, 7.438, 11.209], [9.506, 10.569, 12.264], [2.493, 2.573, 1.147], [2.981, 6.367, 8.919], [12.266, 1.657, 7.922], [11.569, 12.616, 10.542], [8.025, 4.532, 2.031], [5.956, 12.526, 4.075], [0.328, 11.286, 8.029], [4.052, 11.19, 2.108], [10.408, 8.29, 5.07], [4.822, 2.895, 5.778], [5.557, 4.277, 9.96], [5.269, 1.156, 1.284], [6.106, 9.147, 3.211], [0.49, 4.397, 8.854], [12.419, 3.679, 5.364], [1.231, 1.846, 10.631], [2.612, 4.512, 11.475], [7.403, 0.068, 6.718], [12.214, 6.508, 6.715], [7.684, 3.078, 11.652], [11.562, 6.657, 9.847], [0.775, 6.547, 1.136], [2.807, 0.127, 9.007], [7.933, 8.11, 0.744], [1.062, 6.313, 4.132], [8.972, 6.646, 7.393], [9.118, 8.023, 10.489], [4.337, 11.747, 11.642], [9.926, 5.875, 12.499], [5.694, 1.616, 8.592], [8.064, 10.173, 5.27], [10.199, 11.641, 7.234]]}}, "structure_relaxed_by_dft": {"cubic_cell_side_angstrom": 12.68, "positions_angstrom": {"Ti": [[4.981, 5.212, 7.087], [2.898, 10.221, 7.365], [3.873, 12.601, 6.308], [1.083, 0.067, 5.61], [10.105, 3.35, 0.516], [11.785, 8.56, 12.462], [5.142, 3.583, 3.06], [3.093, 0.878, 3.809], [10.355, 1.408, 5.832], [10.358, 12.673, 1.882], [8.316, 7.146, 3.524], [10.942, 8.788, 7.763], [10.338, 3.9, 7.393], [11.376, 9.918, 9.974], [2.635, 10.682, 4.636], [2.422, 3.577, 4.064], [0.52, 9.267, 5.846], [1.054, 11.762, 2.705], [9.273, 4.969, 9.747], [4.15, 5.828, 4.376], [3.006, 7.861, 5.999], [12.656, 3.979, 2.212], [9.471, 0.938, 12.004], [1.009, 8.465, 8.498], [3.227, 3.317, 8.83], [1.281, 10.723, 10.675], [11.09, 2.903, 10.539], [6.838, 4.963, 4.746], [9.705, 5.134, 5.006], [7.144, 5.809, 12.132], [7.521, 4.078, 7.582], [3.308, 5.298, 1.739], [12.218, 11.209, 0.438], [1.927, 12.615, 0.174], [2.1, 2.248, 6.663], [4.494, 6.586, 11.938], [12.391, 4.532, 12.189], [4.152, 1.958, 11.185], [5.092, 8.428, 7.876], [7.848, 9.394, 8.094], [2.126, 5.01, 6.478], [8.741, 0.001, 3.968], [5.339, 4.035, 0.338], [7.988, 1.541, 1.573], [5.088, 10.085, 5.75], [12.26, 1.711, 0.332], [6.708, 0.455, 11.532], [5.774, 6.299, 2.105], [4.993, 8.866, 0.625]], "Zr": [[8.963, 1.788, 8.811], [11.389, 11.356, 4.557], [3.176, 8.171, 2.942], [0.115, 8.986, 2.887], [5.528, 11.286, 8.585], [6.588, 9.566, 10.974], [9.763, 9.696, 2.462], [6.68, 6.718, 9.413], [7.766, 2.487, 5.084], [0.078, 1.47, 3.31], [10.91, 6.266, 2.628], [10.095, 2.687, 3.3], [2.002, 9.777, 0.53], [6.368, 7.414, 5.691], [7.188, 11.355, 1.315], [3.733, 9.182, 10.215], [8.494, 11.61, 9.761], [1.721, 7.495, 11.252], [9.581, 10.561, 12.259], [2.373, 2.519, 1.22], [3.057, 6.345, 8.863], [12.185, 1.673, 7.942], [11.553, 12.564, 10.506], [7.979, 4.536, 2.06], [5.889, 12.57, 4.076], [0.352, 11.345, 7.957], [4.07, 11.279, 2.078], [10.452, 8.301, 5.042], [4.779, 2.654, 5.69], [5.562, 4.27, 9.974], [5.153, 1.223, 1.283], [6.034, 9.077, 3.19], [0.508, 4.371, 8.88], [12.401, 3.699, 5.387], [1.213, 1.788, 10.629], [2.476, 4.447, 11.47], [7.453, 12.673, 6.699], [12.134, 6.482, 6.805], [7.751, 3.058, 11.522], [11.766, 6.697, 9.98], [0.83, 6.606, 1.159], [2.846, 0.146, 8.954], [7.895, 8.16, 0.754], [1.021, 6.345, 4.16], [8.859, 6.707, 7.286], [9.181, 8.073, 10.352], [4.33, 11.721, 11.549], [10.006, 6.1, 12.46], [5.69, 1.644, 8.593], [8.016, 10.065, 5.21], [10.151, 11.523, 7.338]]}}, "run_times": ["tight r²SCAN relaxation in our DFT code, 3 runs (100 atoms): 98 to 255 s each on 16 vCPUs (AMD EPYC, Intel Xeon).", "r²SCAN relaxations in our DFT code at a strain of each sign, 10 runs (100 atoms): 86 to 366 s each on 16 vCPUs (AMD EPYC, Intel Xeon)."]}